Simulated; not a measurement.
{"formula": "Ba2Fe2N3", "space_group": "Cmce", "property": "surface energy and work function", "of": {"face": "(0 1 0)", "terminations": ["N, with Ba at 1.22 Å beneath it as cut", "Ba, with Fe at 0.37 Å beneath it as cut"]}, "method": {"name": "r²SCAN on a slab", "program": "dft", "known_error": "In our r²SCAN tests on four faces of Fe and Ni, work functions were 0.25 to 1.0 eV too low, and Fe's mean surface energy matched measurement; other magnets' are untested."}, "notes": ["The slab was started in the crystal's magnetic order, and no other was tried at the face.", "The surface stress is rough: in our test on one face of a metal, it went from 0.8 to 1.9 N/m with the mesh and the thickness.", "The moments are sizes, for each element's outermost atoms, however deep those lie. Each is within a sphere whose radius is about 0.4 of its atom's shortest bond, so a change in that bond at the face changes the value by that alone.", "The cut breaks 8.1 Ba–N (2.85 Å) and 4.1 Fe–N (1.84 Å) bonds per nm², for the two new faces together.", "The slab's two sides differ, so its energy and stress are their means, and any pair of numbers is in the order of the terminations.", "The slab is bare and stoichiometric. A learned potential (PET-OMat) chose its cut and starting positions, from which r²SCAN relaxed it, with its middle held. A reconstruction may have been missed, and no other thickness was tried.", "The remaining notes are on the crystal's structure and ground state.", "r²SCAN can give a metal moments that are too large, or that the real one lacks, and can choose the wrong order.", "r²SCAN puts the magnetic metals Cr, Fe and Co too low in energy beside many of their compounds, so this crystal's energy above the hull may be too high."], "caution": "The crystal's structure or ground state is in some doubt; see the notes after the results.", "values": {"mean_surface_energy_J_per_m2": 0.88, "work_function_eV": [3.28, 2.51], "mean_tensile_surface_stress_averaged_over_directions_N_per_m": 0.2, "outer_atoms_move_out_from_slab_middle_A": [{"N": -0.33}, {"Ba": 0.11}], "moment_within_spheres_of_topmost_atoms_μB": [{"Fe": 1.2}, {"Fe": 2.0}], "their_moment_within_spheres_in_the_crystal_μB": [{"Fe": 2.17}, {"Fe": 2.17}]}, "structure": {"cell": {"a": 8.535, "b": 10.407, "c": 5.754}, "sites": [["Ba", "8e", 0.25, 0.1175, 0.25], ["Fe", "8f", 0, 0.1526, 0.8394], ["N", "4a", 0, 0, 0], ["N", "8f", 0, 0.2151, 0.5476]], "relaxed_in": "r²SCAN", "starting_structure": "a calculated one from the Alexandria database", "slab": {"atoms": 56, "thickness_A": 20.8, "surface_cell": {"a": 5.75, "b": 8.54, "gamma": 90.0}}}, "ground_state": {"method": "r²SCAN", "program": "dft", "energy_above_hull_meV_per_atom": 3, "magnetic_order": "antiferromagnetic"}, "notes_on_the_results": {"notes": ["Another cut of this face gives 0.85 J/m².", "The remaining notes are on the crystal's structure and ground state.", "The crystal's relaxation moved far from the starting structure.", "The crystal's relaxation began in space group P2_1/c with 14 atoms in the primitive cell, and ended within 0.03 Å of the higher symmetry of space group Cmce.", "Without a U, r²SCAN may turn an insulating nitride with moments into a metal: in our tests HSE06 opened a gap of over 0.3 eV in 12 of 40 such metals."]}, "run_times": {"this_property": ["The learned potential PET-OMat, first guess at the structure, which DFT may not use (28 atoms): 12 s on 4 vCPUs (AMD EPYC).", "The learned potential PET-OMat, screening and relaxations of candidate slabs, 4 runs: from 1.7 min (at most 96 atoms, 1 face) to 8.9 min (at most 146 atoms, 6 faces) on 16 vCPUs (AMD EPYC), summing to 17 min.", "r²SCAN relaxation in a fixed cell, 5 runs (56 atoms, spin-polarised, cell with vacuum): from 6.3 min (21 k-points, 8 steps) to 18 min (35 k-points, 9 steps) on 16 vCPUs (Intel Xeon), summing to 49 min.", "r²SCAN single point, 8 runs (spin-polarised): from 97 s (28 atoms, 490 k-points) to 37 min (56 atoms, 70 k-points, cell with vacuum) on 16 vCPUs (Intel Xeon), summing to 73 min.", "Together these used 37 vCPU-hours.", "These runs were for 5 cuts of its faces together."]}}